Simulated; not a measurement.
{"formula": "GaNbO4", "space_group": "C2/m", "property": "barrier to an ion's migration", "of": {"ion": "O", "charge": -2, "mechanism": "vacancy", "path": "the easiest"}, "method": {"name": "r²SCAN in a supercell, on paths from nudged elastic bands in the learned potential PET-MAD", "program": "The DFT code, with UPET 0.3.1 and ASE 3.30 for the paths", "known_error": "For doubly charged ions in crystals without moments we have compared only four barriers with measurements, which plain r²SCAN missed by 0.1 to 0.3 eV, three of them too low."}, "notes": ["The barrier is the least energy, above the lowest form of one isolated vacancy, at which the hops that were found join into an endless path. The energy to make the vacancy, its binding to other defects, and zero-point motion are left out.", "The supercell has 72 atoms and repeats every 9.5 Å, with the crystal's lattice held. The vacancy is made by removing O²⁻, against a uniform background charge, so no polaron goes with it.", "The potential's own values come from structures that the learned potential PET-MAD relaxed and DFT didn't. The potential was trained on r²SCAN, and has no notion of charge.", "Within one search, any second potential only recalculates the energies, with no atom moved, and its figures aren't given here.", "An element's sites are numbered in the order in which the structure lists them.", "Fixed settings of the search for hops, unless a run says otherwise: BFGS relaxes the defect's forms to 0.015 eV/Å or for 150 steps, whichever comes first. A band starts with 5 to 9 images between its ends, and has springs of 1 eV/Å² and the improved tangent. FIRE moves it to 0.3 eV/Å or for 25 steps, and then, with its top image climbing and looser limits for the others, to 0.04 eV/Å or for 80 steps. A band that passes a resting place is split there. A top image that hasn't settled is then moved on its own, by BFGS. A hop is given up if its ends relax to other places, if over 0.12 eV/Å is left on its top image, or if an atom jumps over 2.2 Å between images. In a larger cell BFGS relaxes each form and saddle to 0.01 eV/Å or for 110 steps, with a saddle kept from moving along its band. Any band still running 120 minutes into the search is stopped, and so is any relaxation at 180 minutes.", "Fixed settings of DFT's correction of a hop: it takes up to 10 quasi-Newton steps, which start from the potential's force constants and move no atom over 0.2 Å. They end once the next is predicted to change the energy by under 0.02 eV, or 0.06 after the last that is allowed, and that change is added. A saddle whose first forces reach 0.15 eV/Å (rms) is also tested by a step off it, if any step is left.", "The remaining notes are on the crystal's structure and ground state.", "In a wide-gap oxide of Ti, V, Nb, Ta, Mo or W, the gap in r²SCAN is typically 0 to 15% below the measured edge of absorption, by our tests."], "caution": "Some of these results are doubtful; see the notes after them.", "structure": {"cell": {"a": 12.491, "b": 3.795, "c": 6.622, "beta": 107.9}, "sites": [["Ga", "4i", 0.1976, 0, 0.316], ["Nb", "4i", 0.1035, 0, 0.7323], ["O", "4i", 0.0543, 0, 0.3649], ["O", "4i", 0.1379, 0, 0.0162], ["O", "4i", 0.259, 0, 0.6454], ["O", "4i", 0.3621, 0, 0.2979]], "relaxed_in": "r²SCAN", "starting_structure": "a measured one from the Crystallography Open Database"}, "values": {"barrier_eV": 0.77, "path_crosses_the_crystal": "along b", "hops_calculated_in_DFT": [{"between": "O3 and O4", "length_Å": 2.53, "saddle_above_the_lowest_form_eV": 0.77}, {"between": "O3 and O3", "length_Å": 2.66, "saddle_above_the_lowest_form_eV": 1.01}], "energy_above_the_lowest_form_eV": {"O3": 0.0, "O2": 0.16, "O4": 0.77}, "by_the_learned_potential_alone": {"barrier_without_size_correction_eV": null, "energies_along_the_limiting_hop_without_size_correction_eV": [0.0, 0.21, 0.59, 0.77, 0.82, 0.79, 0.77], "limiting_hop_bows_by_Å": 0.0}}, "ground_state": {"method": "r²SCAN", "program": "dft", "energy_above_hull_meV_per_atom": 0, "magnetic_order": "none"}, "notes_on_the_results": {"notes": ["As the potential relaxes it in this supercell, without DFT, the vacancy is lowest at O3. It is 0.23 eV higher at O2, 0.79 eV higher at O4 and 0.80 eV higher at O1.", "The limiting hop runs uphill nearly all the way, so the barrier is the vacancy's own energy at its upper end, from which it has next to no barrier against falling back.", "The barrier isn't corrected for the strain between the defect and its periodic copies, which is often worth 0.1 eV. The potential's correction, from a cell of 288 atoms (15.2 Å), wasn't applied, since its energies, on structures that it relaxed and DFT didn't, shift there against each other by up to 0.23 eV, which is more than strain would explain, so the cell's size may matter more than usual.", "Where the potential has the limiting hop's saddle, the moving O has 1 Ga at 1.83 Å and 1 Nb at 1.89 Å (of the other atoms the nearest is Ga, at 2.38 Å). On the site that it leaves, its nearest Ga is 1 at 2.10 Å. If its nearest Ga at the saddle had stayed where it is in the perfect crystal, it would be 1.58 Å away.", "On the potential's vacancy and saddle, r²SCAN found forces of 0.19 eV/Å (rms). Relaxing them in r²SCAN moved atoms by up to 0.12 Å. That took 1 step for the vacancy and 1 step for the saddle.", "Joining hops into one network in all three directions takes 1.88 eV, by a calculation that rests partly on structures which only the potential relaxed.", "The potential's own barrier has no value, since the vacancy's forms shift against each other by 0.23 eV between supercells of 72 and 288 atoms. Taken as they stand, its energies give 0.82 eV in this supercell.", "The search follows a limited number of forms and hops, and can miss a lower path. Of 24 candidate hops, 9 were followed to a saddle.", "The remaining notes are on the crystal's structure and ground state.", "The crystal's relaxation began in space group C2 with 12 atoms in the primitive cell, and ended within 0.03 Å of the higher symmetry of space group C2/m."]}, "run_times": {"this_property": ["The learned potential PET-MAD, relaxations and nudged elastic bands for a vacancy's hops (71 atoms, at least 9 paths, minima and saddles relaxed again with 287 atoms): 26 min on 16 vCPUs (AMD EPYC).", "The learned potential PET-MAD, finite-difference Hessian to precondition DFT's steps, 5 runs (71 atoms): 61 to 64 s each on 4 vCPUs (Intel Xeon), summing to 5.2 min.", "r²SCAN single point, 12 runs (71 atoms, 1 k-point, charged cell): 25 to 33 s each on 4 vCPUs (AMD EPYC), summing to 5.8 min.", "Together these used 7.7 vCPU-hours."]}}